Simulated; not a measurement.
{"formula": "AgPd(IO3)3", "space_group": "P-1", "property": "an insulator's gap by self-consistent GW, the same whatever the starting functional", "method": {"name": "QSGW, starting from the crystal as relaxed in r²SCAN", "program": "VASP 6.6.1; our DFT code", "as_run": ["QSGW, by VASP on top of our DFT code's G₀W₀, on the structure that r²SCAN relaxed in our DFT code, without spin–orbit coupling or phonons. Starting from HSE06, the levels and orbitals are iterated in both G and the screening."], "by_quantity": ["band gap, least direct gap: QSGW"], "in_general": "Quasiparticle self-consistent GW iterates the levels and orbitals until they reproduce themselves, so it doesn't depend on the starting functional. Its screening lacks the attraction between electrons and holes and is too weak, so its gaps were 0.55 eV wider than measured ones on average over 154 crystals (Großmann and colleagues, 2025). Spin–orbit coupling and phonons, which both narrow gaps, are left out. Our DFT code calculates the first step and VASP the further cycles. Our own scripts extrapolate the first step in plane waves and k-points, add the cycles' change, corrected for their coarse mesh, and interpolate onto denser bands."}, "notes": ["QSGW, by VASP on top of our DFT code's G₀W₀, on the structure that r²SCAN relaxed in our DFT code, without spin–orbit coupling or phonons. Starting from HSE06, the levels and orbitals are iterated in both G and the screening."], "values": {"band_gap_by_QSGW_in_eV": 4.7, "least_direct_gap_by_QSGW_in_eV": 4.75}, "structure": {"cell": {"a": 7.385, "b": 8.078, "c": 8.519, "alpha": 63.18, "beta": 76.7, "gamma": 82.74}, "sites": [["Ag", "2i", 0.3085, 0.164, 0.1635], ["Pd", "1a", 0, 0, 0], ["Pd", "1b", 0, 0, 0.5], ["I", "2i", 0.2588, 0.6448, 0.7632], ["I", "2i", 0.2815, 0.2054, 0.5992], ["I", "2i", 0.3045, 0.7114, 0.2145], ["O", "2i", 0.0817, 0.2222, 0.7703], ["O", "2i", 0.107, 0.861, 0.7236], ["O", "2i", 0.137, 0.2272, 0.438], ["O", "2i", 0.2198, 0.56, 0.0018], ["O", "2i", 0.2724, 0.9329, 0.014], ["O", "2i", 0.3253, 0.4466, 0.5065], ["O", "2i", 0.3319, 0.828, 0.3469], ["O", "2i", 0.4512, 0.3282, 0.8649], ["O", "2i", 0.4781, 0.764, 0.6874]], "relaxed_in": "r²SCAN", "starting_structure": "a measured one from the Crystallography Open Database"}, "notes_on_the_results": {"notes": ["Band gap by QSGW: 4.70 eV, indirect, from the zone-boundary point k = (0, 0.5, 0) to the zone-boundary point k = (0.5, 0, 0). The least direct gap is 4.75 eV, at the zone-boundary point k = (0.5, 0, 0). Other k-points, in another valley or along a flat band, lie so near an edge in energy that whether the gap is direct is too close to tell. Taken at face value, the valence band is 0.02 eV lower at Γ than at the zone-boundary point k = (0, 0.5, 0), and the conduction band is 0.03 eV higher at the zone-boundary point k = (0.5, 0, 0.5) than at the zone-boundary point k = (0.5, 0, 0). Here k is in the reciprocal axes of the conventional cell.", "Between the two edge states HSE06 gives a gap of 3.31 eV, one step of GW from it gives 4.22 and QSGW gives 4.70.", "Spin–orbit coupling narrows r²SCAN's gap by 0.06 eV, which isn't included."], "on_the_method": {"caveats": ["The numerical error is about ±0.13 eV, its largest part from the cycles' basis."], "uncertainty_of_the_calculation": {"band gap": "0.13 eV"}}}, "run_times": {"this_calculation": ["Our DFT code, G₀W₀@HSE06 quasiparticle energies with their ground state (28 atoms, 2×2×2 k-mesh, 1,144 bands, 100 eV screening cutoff): 3.6 min on 16 vCPUs (Intel Xeon).", "Our DFT code, G₀W₀@HSE06 quasiparticle energies with their ground state (28 atoms, 12 k-points, 1,144 bands, 100 eV screening cutoff): 67 s on 60 vCPUs (AMD EPYC).", "Our DFT code, G₀W₀@r²SCAN quasiparticle energies with their ground state, 2 runs (28 atoms, 2 k-points): 23 s (1,144 bands, 100 eV screening cutoff) and 49 s (1,220 bands, 105 eV screening cutoff) on 4 vCPUs (AMD EPYC).", "Our DFT code, G₀W₀@r²SCAN quasiparticle energies with their ground state (28 atoms, 2 k-points, 2,265 bands, 165 eV screening cutoff): 41 s on 16 vCPUs (AMD EPYC).", "Our DFT code, G₀W₀@r²SCAN quasiparticle energies with their ground state (28 atoms, 2 k-points, 4,342 bands, 260 eV screening cutoff): 82 s on 60 vCPUs (AMD EPYC).", "Our DFT code, r²SCAN single point with band energies, 2 runs (28 atoms, 3×3×3 k-mesh): 8 s (bands at 1 k-point) and 9 s (bands at 5 k-points) on 16 vCPUs (AMD EPYC).", "Our DFT code, r²SCAN+SOC single point with band energies (28 atoms, 3×3×3 k-mesh, with a search for the band edges over many further k-points): 51 s on 16 vCPUs (AMD EPYC)."]}}